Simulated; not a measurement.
{"formula": "Ba20Al5Ru7O44", "space_group": "Pm", "property": "band gap", "method": {"name": "HSE06, without phonons or spin–orbit coupling", "program": "dft", "known_error": "In our tests HSE06 left no gap in two magnets that are measured to have one of about 1 eV or more."}, "notes": ["The calculation keeps the crystal's symmetry, so it could miss a gap that needs orbitals or charges to order, or atoms to pair.", "Spin–orbit coupling, which is left out, can open a gap in a partly filled 4d or 5d shell.", "The remaining notes are on the crystal's structure and ground state.", "Without a U, r²SCAN can turn an insulating oxide or halide with moments into a metal.", "r²SCAN can give a metal moments that are too large, or that the real one lacks, and can choose the wrong order."], "caution": "The crystal's structure or ground state is in some doubt; see the notes after the results.", "values": {"band_gap_eV": 0.0}, "structure": {"cell": {"a": 11.095, "b": 5.768, "c": 18.744, "beta": 90}, "sites": [["Ba", "1a", 0, 0, 0], ["Ba", "1a", 0.0681, 0, 0.7347], ["Ba", "1a", 0.1563, 0, 0.2023], ["Ba", "1a", 0.2321, 0, 0.5384], ["Ba", "1a", 0.3593, 0, 0.0354], ["Ba", "1a", 0.4504, 0, 0.7014], ["Ba", "1a", 0.5214, 0, 0.244], ["Ba", "1a", 0.5998, 0, 0.5031], ["Ba", "1a", 0.6779, 0, 0.9188], ["Ba", "1a", 0.9248, 0, 0.432], ["Ba", "1b", 0.0125, 0.5, 0.6055], ["Ba", "1b", 0.0978, 0.5, 0.3504], ["Ba", "1b", 0.1752, 0.5, 0.9242], ["Ba", "1b", 0.4239, 0.5, 0.4267], ["Ba", "1b", 0.5032, 0.5, 0.847], ["Ba", "1b", 0.5796, 0.5, 0.1067], ["Ba", "1b", 0.6614, 0.5, 0.6485], ["Ba", "1b", 0.7429, 0.5, 0.3158], ["Ba", "1b", 0.8564, 0.5, 0.81], ["Ba", "1b", 0.9427, 0.5, 0.1477], ["Al", "1a", 0.2894, 0, 0.3642], ["Al", "1a", 0.3095, 0, 0.8626], ["Al", "1a", 0.8466, 0, 0.6048], ["Al", "1b", 0.7882, 0.5, 0.4894], ["Al", "1b", 0.8104, 0.5, 0.9855], ["Ru", "1a", 0.7524, 0, 0.1097], ["Ru", "1a", 0.7565, 0, 0.739], ["Ru", "1a", 0.8438, 0, 0.2436], ["Ru", "1b", 0.2523, 0.5, 0.7404], ["Ru", "1b", 0.2567, 0.5, 0.1067], ["Ru", "1b", 0.3432, 0.5, 0.606], ["Ru", "1b", 0.347, 0.5, 0.2403], ["O", "1a", 0.0071, 0, 0.5817], ["O", "1a", 0.1472, 0, 0.4035], ["O", "1a", 0.194, 0, 0.925], ["O", "1a", 0.4092, 0, 0.4233], ["O", "1a", 0.4519, 0, 0.9023], ["O", "1a", 0.5901, 0, 0.0828], ["O", "1a", 0.6755, 0, 0.6436], ["O", "1a", 0.7415, 0, 0.3254], ["O", "1a", 0.8603, 0, 0.8228], ["O", "1a", 0.9259, 0, 0.145], ["O", "1b", 0.0908, 0.5, 0.7685], ["O", "1b", 0.1739, 0.5, 0.2044], ["O", "1b", 0.2387, 0.5, 0.5249], ["O", "1b", 0.3597, 0.5, 0.0248], ["O", "1b", 0.425, 0.5, 0.7039], ["O", "1b", 0.5091, 0.5, 0.2684], ["O", "1b", 0.6473, 0.5, 0.447], ["O", "1b", 0.6923, 0.5, 0.9251], ["O", "1b", 0.9063, 0.5, 0.4275], ["O", "1b", 0.9531, 0.5, 0.9465], ["O", "2c", 0.1546, 0.263, 0.0743], ["O", "2c", 0.2314, 0.2735, 0.6617], ["O", "2c", 0.2969, 0.2521, 0.8101], ["O", "2c", 0.3015, 0.25, 0.3106], ["O", "2c", 0.3693, 0.27, 0.1603], ["O", "2c", 0.4433, 0.263, 0.5733], ["O", "2c", 0.6521, 0.2361, 0.7748], ["O", "2c", 0.7309, 0.2298, 0.1899], ["O", "2c", 0.7971, 0.25, 0.0389], ["O", "2c", 0.8022, 0.247, 0.542], ["O", "2c", 0.8647, 0.2248, 0.6869], ["O", "2c", 0.9462, 0.238, 0.2748]], "relaxed_in": "r²SCAN", "starting_structure": "a guess, made by putting other elements into another crystal's structure, and relaxing or resizing it with learned potentials"}, "ground_state": {"method": "r²SCAN", "program": "dft", "energy_above_hull_meV_per_atom": 0, "band_gap_eV": 0.0, "magnetic_order": "ferrimagnetic", "kind_of_order_is_decided_in_this_method": false}, "notes_on_the_results": {"notes": ["The bands touch, cross or nearly do, so any gap is under 0.05 eV.", "The band edges aren't followed once the gap has closed, so how far the bands overlap or have crossed is unknown.", "It isn't counted as a half-metal in HSE06: the majority spin has a gap of 1.17 eV, but the Fermi level lies at or beyond its lower edge.", "The remaining notes are on the crystal's structure and ground state.", "The magnetic order is undecided, since the lowest states are too close to rank with confidence.", "The ground state's Fermi level lies about 0.3 eV above a gap of about 0.4 eV, with 2 electrons between them for every 76 atoms.", "The ground state leaves out spin–orbit coupling, which is strong on Ru, and can change or remove the moments, and with them the order and any gap."]}, "run_times": {"this_property": ["HSE06 single point with band energies, 2 runs (76 atoms, 4 k-points, bands at 3 k-points, spin-polarised): 6.0 to 9.2 min each on 32 vCPUs (Intel Xeon).", "PBEsol+U single point, 5 runs (76 atoms, 4 k-points, spin-polarised): 24 to 75 s each on 16 vCPUs (Intel Xeon), summing to 3.5 min.", "PBEsol+U search for the lowest filling of the orbitals (76 atoms, 4 k-points, spin-polarised, light settings): 10 min on 16 vCPUs (Intel Xeon).", "PBEsol+U single point (76 atoms, 4 k-points, spin-polarised): 2.9 min on 16 vCPUs (Intel Xeon).", "Together these used 13 vCPU-hours."]}}